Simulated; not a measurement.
{"formula": "YNiAl2", "space_group": "Cmcm", "property": "relaxed structure and ground state", "method": {"name": "rev-vdW-DF2", "program": "VASP 6.6.1", "in_general": "The crystal is relaxed with density functional theory in VASP, a plane-wave PAW code, using rev-vdW-DF2, a nonlocal van der Waals functional, with spin. DFT starts from a learned potential's guess (PET-MAD or PET-OMat) where that lies near the starting structure, and from the starting structure too where the guess goes far. A few collinear magnetic orders are tried wherever a moment survives, and the relaxation keeps the starting symmetry unless such an order lowers it. All this is at 0 K, for perfectly ordered crystals, without zero-point energy, spin–orbit coupling or a Hubbard U. VASP gives the energies, forces and stresses, and our own optimiser moves the atoms and the cell, with the stress corrected for the finite cutoff."}, "structure": {"cell": {"a": 4.035, "b": 10.23, "c": 6.845}, "sites": [["Y", "4c", 0, 0.0601, 0.25], ["Ni", "4c", 0, 0.7839, 0.25], ["Al", "8f", 0, 0.3424, 0.0544]], "relaxed_in": "rev-vdW-DF2", "starting_structure": "a calculated one from the Materials Project", "before_relaxation": {"space_group": "Cmcm", "cell": {"a": 4.018, "b": 10.292, "c": 6.85}, "sites": [["Y", "4c", 0, 0.0592, 0.25], ["Ni", "4c", 0, 0.7838, 0.25], ["Al", "8f", 0, 0.3381, 0.0557]]}}, "values": {"volume_Å3_per_atom": 17.66, "density_g_per_cm3": 4.74, "formation_energy_eV_per_atom": -0.675, "band_gap_eV": 0.0, "magnetic_order": "none"}, "notes_on_the_results": {"notes": ["Relaxed YNiAl₂: space group Cmcm, 8 atoms in the primitive cell, 17.66 Å³ per atom, 4.74 g/cm³", "Neighbours: Y has 3 Ni (1 at 2.82 and 2 at 3.05 Å), 10 Al (4 at 3.07, 2 at 3.18 and 4 at 3.29 Å) and 2 Y at 3.64 Å. Ni has 6 Al (2 at 2.45 and 4 at 2.49 Å) and 3 Y (1 at 2.82 and 2 at 3.05 Å). Al has 3 Ni (1 at 2.45 and 2 at 2.49 Å), 3 Al (1 at 2.68 and 2 at 2.86 Å) and 5 Y (2 at 3.07, 1 at 3.18 and 2 at 3.29 Å).", "Formation energy: −0.675 eV per atom, from hcp Y (space group P6_3/mmc), ferromagnetic fcc Ni (space group Fm-3m) and fcc Al (space group Fm-3m).", "Magnetism: no moments. No lower state came from starting with parallel or opposed spins.", "Band gap (rev-vdW-DF2): none, so it is a metal. The density of states at the Fermi level, averaged over about 0.1 eV, is 0.43 per eV per atom."]}, "run_times": {"this_calculation": ["VASP, rev-vdW-DF2 single point, 8 runs (8 atoms): from 53 s (320 k-points) to 2.2 min (162 k-points, spin-polarised, light settings) on 16 vCPUs, summing to 12 min.", "VASP, rev-vdW-DF2 single point, 4 runs (16 atoms, 96 k-points, spin-polarised, light settings): 2.9 to 5.3 min each on 32 vCPUs, summing to 15 min.", "The learned potential PET-OMat, finite-difference Hessian to precondition DFT's relaxation, 2 runs (8 atoms): 10 to 11 s each on 4 vCPUs (AMD EPYC).", "VASP, rev-vdW-DF2 relaxation, 2 runs (8 atoms): 4.7 min (320 k-points, 5 steps) and 13 min (144 k-points, 12 steps) on 16 vCPUs.", "VASP, rev-vdW-DF2 single point with band energies (8 atoms, 320 k-points, bands at 160 k-points): 4.7 min on 16 vCPUs (Intel Xeon).", "Together these used 17 vCPU-hours."]}}